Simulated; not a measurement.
{"formula": "K4CdV5O15Cl", "space_group": "P4", "property": "band gap", "method": {"name": "HSE06, without phonons or spin–orbit coupling, but for the values that name the coupling", "program": "dft", "known_error": "In our tests on 25 oxides of early transition metals to which it gave 2 to 4 eV, HSE06 missed the measured gap, mostly an edge of absorption, by 0.4 eV on average, and was usually too wide."}, "values": {"band_gap_eV": 3.54, "gap_type": "indirect", "valence_top_at": "A", "conduction_bottom_at": "Z", "least_direct_gap_eV": 3.58, "least_direct_gap_at": "Z", "band_gap_with_spin_orbit_eV": 3.54}, "structure": {"cell": {"a": 9.086, "c": 5.341}, "sites": [["K", "4d", 0.1647, 0.3258, 0], ["Cd", "1a", 0, 0, 0.4142], ["V", "1b", 0.5, 0.5, 0.4506], ["V", "4d", 0.1441, 0.6158, 0.4774], ["O", "1b", 0.5, 0.5, 0.7472], ["O", "2c", 0, 0.5, 0.3564], ["O", "4d", 0.1239, 0.7879, 0.3736], ["O", "4d", 0.1435, 0.6124, 0.7836], ["O", "4d", 0.3074, 0.543, 0.3558], ["Cl", "1a", 0, 0, 0.899]], "relaxed_in": "r²SCAN", "starting_structure": "a measured one from the Crystallography Open Database"}, "ground_state": {"method": "r²SCAN", "program": "dft", "energy_above_hull_meV_per_atom": 0, "band_gap_eV": 2.42, "magnetic_order": "none"}, "notes_on_the_results": {"notes": ["Spin–orbit coupling doesn't change the gap in r²SCAN on this structure, and so is taken not to change HSE06's."]}, "run_times": {"this_property": ["HSE06 single point with band energies (26 atoms, 45 k-points, bands at 7 k-points): 70 s on 16 vCPUs (AMD EPYC).", "r²SCAN+SOC single point with band energies (26 atoms, 24 k-points, with a search for the band edges over many further k-points): 88 s on 16 vCPUs (AMD EPYC).", "Together these used 42 vCPU-minutes.", "Of these, the runs added for a study of the band edges with spin–orbit coupling (methods run: r²SCAN+SOC) used 23 vCPU-minutes.", "A calculation may also rest on runs that weren't added for it."]}}